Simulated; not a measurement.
{"formula": "FeTe2O5Br", "space_group": "P2_1/c", "property": "a calculation that gave no result", "of": "relaxed structure and ground state", "method": {"name": "vdW-DF2", "program": "VASP 6.6.1", "in_general": "The crystal is relaxed with density functional theory in VASP, a plane-wave PAW code, using vdW-DF2, a nonlocal van der Waals functional, with spin. DFT starts from a learned potential's guess (PET-MAD or PET-OMat) where that lies near the starting structure, and from the starting structure too where the guess goes far. A few collinear magnetic orders are tried wherever a moment survives, and the relaxation keeps the starting symmetry unless such an order lowers it. All this is at 0 K, for perfectly ordered crystals, without zero-point energy, spin–orbit coupling or a Hubbard U. VASP gives the energies, forces and stresses, and our own optimiser moves the atoms and the cell, with the stress corrected for the finite cutoff."}, "notes": ["Its times may leave out other runs that it had begun."], "structure": {"relaxed_in": null, "starting_structure": "a measured one from the Crystallography Open Database", "before_relaxation": {"space_group": "P2_1/c", "cell": {"a": 13.396, "b": 6.597, "c": 14.29, "beta": 108.12}, "sites": [["Fe", "4e", 0.0621, 0.2052, 0.1437], ["Fe", "4e", 0.1178, 0.0015, 0.4757], ["Te", "4e", 0.1083, 0.6904, 0.2137], ["Te", "4e", 0.197, 0.5167, 0.5191], ["Te", "4e", 0.2802, 0.2119, 0.3582], ["Te", "4e", 0.3624, 0.0342, 0.6384], ["Br", "4e", 0.3824, 0.6451, 0.7782], ["Br", "4e", 0.4348, 0.7174, 0.0434], ["O", "4e", 0.0119, 0.2437, 0.2538], ["O", "4e", 0.037, 0.5127, 0.1031], ["O", "4e", 0.089, 0.7015, 0.4479], ["O", "4e", 0.0973, 0.5774, 0.6362], ["O", "4e", 0.111, 0.2134, 0.0186], ["O", "4e", 0.1872, 0.0172, 0.3778], ["O", "4e", 0.2097, 0.2294, 0.7245], ["O", "4e", 0.2108, 0.0527, 0.8921], ["O", "4e", 0.2281, 0.5882, 0.0908], ["O", "4e", 0.3348, 0.2381, 0.545]]}}, "notes_on_the_results": {"notes": ["It was stopped before it finished."]}, "run_times": {"this_calculation": ["The learned potential PET-OMat, first guess at the structure, which DFT may not use (72 atoms): 17 s on 4 vCPUs (AMD EPYC).", "VASP, vdW-DF2 single point (72 atoms, 9 k-points, spin-polarised, light settings): 18 min on 32 vCPUs (AMD EPYC).", "The learned potential PET-OMat, finite-difference Hessian to precondition DFT's relaxation (72 atoms): 22 s on 4 vCPUs (AMD EPYC).", "VASP, vdW-DF2 relaxation, unfinished (72 atoms, 12 k-points, spin-polarised): 10 h on 32 vCPUs (Intel Xeon).", "Together these used 330 vCPU-hours."]}}